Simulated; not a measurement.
{"formula": "CsAlGeO4", "space_group": "Imm2", "property": "refractive index and optical absorption", "method": {"name": "r²SCAN by independent particles, moved to HSE06's gap, without excitons, local fields, phonons or spin–orbit coupling", "program": "dft", "known_error": "In our tests on 54 crystals with direct gaps over 1.2 eV, it missed the refractive index measured below the gap by 3% on average, while Abbe numbers were about a quarter too high, and absorption near the edge was often only half the measured."}, "notes": ["The remaining notes are on the crystal's structure and ground state.", "The gap in r²SCAN is typically 20 to 30% too narrow, by our tests."], "caution": "The crystal's structure or ground state is in some doubt; see the notes after the results.", "structure": {"cell": {"a": 5.62, "b": 8.86, "c": 9.699}, "sites": [["Cs", "2a", 0, 0, 0], ["Cs", "2b", 0, 0.5, 0.0973], ["Al", "4d", 0, 0.193, 0.3859], ["Ge", "4d", 0, 0.3089, 0.7212], ["O", "2a", 0, 0, 0.4043], ["O", "2b", 0, 0.5, 0.7653], ["O", "4d", 0, 0.2877, 0.5447], ["O", "8e", 0.2472, 0.2687, 0.2959]], "relaxed_in": "r²SCAN", "starting_structure": "a calculated one, made by putting other elements into a structure from the Materials Project or the Crystallography Open Database and relaxing it with the learned potential PET-OMat"}, "values": {"refractive_index_at_long_wavelengths": 1.61, "electronic_permittivity": 2.6, "refractive_index_at_589_nm": 1.63, "birefringence_at_long_wavelengths": 0.008, "birefringence_at_589_nm": 0.009, "abbe_number": 59, "onset_of_direct_absorption_at_1_per_μm_eV": 6.34, "onset_above_band_gap_eV": 0.69, "onset_of_direct_absorption_at_10_per_μm_eV": 7.01, "direct_absorption_at_589_nm_per_μm": 0, "efficiency_of_an_ideal_solar_cell_0.5_μm_thick_by_direct_absorption_percent": 0.0}, "ground_state": {"method": "r²SCAN", "program": "dft", "energy_above_hull_meV_per_atom": 21, "magnetic_order": "none"}, "notes_on_the_results": {"notes": ["Every transition is moved up by 1.09 eV, which makes the least direct gap 5.67 eV, as in HSE06. The band gap in HSE06 is 5.65 eV, and without phonons nothing is absorbed between the two.", "The transition across r²SCAN's least direct gap, at Γ, is weak: its Kane energy 2|p|²/m is 0.08 eV, as a mean over polarisations (0.24 along a, 0.00 along b and 0.00 along c). The first transition at that point whose mean Kane energy is 1 eV or more lies 0.95 eV higher.", "Direct absorption that is under 1 per μm, but can still matter in a thick piece, begins at the least direct gap of 5.67 eV.", "Some polarisation reaches 1 per μm at 5.96 eV, and at 6.67 eV all of them do, a spread of 0.71 eV. By axis, it is first reached at 5.96 eV along a, 6.67 eV along b and 6.58 eV along c.", "Up to 13 eV, the mean ε₂, smoothed by 0.1 eV, has peaks of 2.0 at 8.5 eV and 2.2 at 9.8 eV.", "The onsets share the error of HSE06's gap. In our tests on crystals other than halides to which it gave 4 to 6 eV, HSE06 missed 14 measured band gaps by 0.4 eV on average, nearly always too narrow, and 28 edges of absorption by as much, either way.", "The remaining notes are on the crystal's structure and ground state.", "The crystal lies 21 meV per atom above another structure of this formula, one built by analogy with a form of CsAlSiO₄, in space group Pna2_1."]}, "run_times": {"this_property": ["HSE06 single point with band energies (14 atoms, 32 k-points, bands at 1 k-point): 17 s on 16 vCPUs (AMD EPYC).", "r²SCAN single point with independent-particle optics (14 atoms, 75 k-points, 99 bands, k·p interpolation between the k-points): 33 s on 4 vCPUs (AMD EPYC).", "r²SCAN single point with independent-particle optics (14 atoms, 75 k-points, 1 k-point for the optics, 30 empty bands): 15 s on 4 vCPUs (AMD EPYC).", "Together these used 7.7 vCPU-minutes."]}}